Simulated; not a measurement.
{"material": "amorphous Sb₅₃Te₄₇", "family": "infrared chalcogenide glasses", "design": {"base": "Sb", "second": "Te", "second_percent": 47, "third": null, "third_percent": 0, "fourth": null, "fourth_percent": 0}, "nominal_atomic_percent": {"Sb": 53.0, "Te": 47.0}, "method": "One cell of this glass, which learned potentials quenched from the melt and DFT then relaxed. One cell's values scatter about the glass's. The melts were cooled under a load, which was chosen to bring six trial glasses near their measured densities. So fast a quench leaves more disorder than a real glass has, and the composition may really crystallise or unmix. The cells were relaxed in r²SCAN+rVV10 at one k-point, without spin, first by VASP and then more tightly by our DFT code, which moved this cell's atoms by up to 0.76 Å. The density, the neighbours, the spectrum and HSE06's levels are our DFT code's, of the cells as it left them. The moduli, the formation energy and any dielectric constant are VASP's, of the cells as VASP had left them. A cell counts as relaxed if no force is over 0.15 eV/Å. A learned potential proposes how the ions follow a strain or a field, and directions in which it slides are pinned. That can leave one cell's modulus a fifth too high. The moduli are Voigt's averages, an upper bound. Neighbours are counted within 0.4 Å of the sum of their covalent radii but not across four-membered rings, and their means are over the atoms. The mean bond length averages each kind of bond's median. The formation energy is from the elements' crystals and molecules, whose runs had their own cutoff and k-meshes, with no correction. The electrons' responses are plain r²SCAN's. The spectrum is our DFT code's, of independent electrons on a 2×2×2 mesh, with the empty bands raised by HSE06's shift. Tauc's line is fitted where α is 100,000 to 400,000 per cm. The index is at 1550 nm, from that spectrum alone. The index leaves out the defects' absorption, below the Tauc gap or under 0.25 eV in r²SCAN. A nearly gapless cell's index can be a fifth from the others'. In plain r²SCAN this cell's gap is 0.48 eV at Γ, but 0.20 eV on the spectrum's mesh, so a gap at Γ overstates its band gap.", "check_against_measurements": {"summary": "Against measurements on chalcogenide films and glasses, this method's mean error, and its root-mean-square error in a change, were: density 3% low and 4% (32 cases, and 1 with no value); Young's modulus 14% low and 20% (32 cases); index 7% high and 11% (18 cases); dielectric constant κ 4% high and 24% (8 cases, and 2 with no value); Tauc gap 22% low and 29% (27 cases). Over amorphous materials of all sorts, they were 1% high and 2% for 50 bond lengths, and 1% high and 13% for 53 coordination numbers. Between like materials the Tauc gap did no better than predicting no change. There were too few cases to judge dielectric constant κ. No formation energy or thermal conductivity was compared. The check didn't have our DFT code's relaxation, spectra and levels, so the errors with those are untested.", "properties": {"density": {"bar": "met", "least_change_taken_as_resolved": "10%"}, "Young's modulus": {"bar": "missed, with an error in a change of 20%, against a bar of 13% and 44% for predicting no change", "least_change_taken_as_resolved": "22%"}, "refractive index": {"bar": "missed, with an error in a change of 11%, against a bar of 3.5% and 22% for predicting no change", "least_change_taken_as_resolved": "13%"}, "mean bond length": {"bar": "missed, with an error in a change of 2.7% among films, against a bar of 2% and 22% for predicting no change", "least_change_taken_as_resolved": "4%"}, "mean coordination number": {"bar": "missed, with an error in a change of 13% (15% among films), against a bar of 10% and 69% for predicting no change", "least_change_taken_as_resolved": "17%"}}, "failed": {"Tauc gap, between like materials": "an error in a change of 29%, against a bar of 9% and 24% for predicting no change"}}, "atoms_in_the_cell": {"Sb": 54, "Te": 48}, "density_g_per_cm3": 5.957, "youngs_modulus_gpa": null, "mean_coordination": 2.882, "mean_bond_length_angstrom": 2.919, "formation_energy_ev_per_atom": 0.041, "refractive_index": 5.53, "tauc_gap_ev": 0.449, "bulk_modulus_gpa": null, "shear_modulus_gpa": null, "hse06_gap_between_levels_at_gamma_ev": 0.673, "failures": ["It gave no response to a field. As VASP had left it, its gap in r²SCAN is under 0.25 eV on the spectrum's finer mesh, which is too narrow for a finite field, and its response is left out."], "structure_from_the_learned_potential": {"cubic_cell_side_angstrom": 15.04, "positions_angstrom": {"Sb": [[10.015, 0.158, 12.355], [5.347, 5.511, 3.734], [11.393, 6.269, 2.495], [0.369, 13.437, 6.632], [14.193, 9.587, 11.027], [14.432, 3.03, 8.413], [9.526, 10.138, 11.017], [11.57, 3.787, 12.027], [1.742, 13.263, 11.846], [4.597, 5.515, 8.844], [0.412, 12.599, 2.089], [1.513, 5.467, 6.528], [11.319, 10.961, 13.293], [8.29, 15.016, 4.936], [3.585, 4.603, 0.887], [1.036, 9.109, 6.137], [8.61, 11.707, 6.974], [5.36, 2.301, 0.703], [4.328, 1.279, 6.115], [2.643, 1.692, 9.862], [2.746, 13.656, 0.663], [11.032, 13.252, 3.314], [11.05, 4.849, 7.641], [10.863, 12.726, 8.5], [12.573, 6.532, 5.907], [12.188, 13.58, 6.011], [12.989, 0.576, 0.408], [2.98, 10.537, 4.131], [3.468, 7.697, 3.195], [14.7, 12.236, 10.066], [7.192, 8.915, 5.231], [10.555, 3.085, 15.014], [11.744, 2.499, 4.146], [3.685, 0.723, 2.486], [12.888, 0.708, 9.083], [9.15, 5.457, 12.046], [3.019, 4.57, 12.951], [13.947, 9.818, 13.932], [10.697, 7.534, 10.733], [12.606, 10.829, 2.706], [6.012, 0.433, 11.553], [5.943, 11.711, 11.309], [5.874, 5.302, 12.33], [3.374, 8.731, 0.413], [10.5, 1.94, 10.128], [7.387, 14.793, 0.61], [7.82, 10.98, 0.563], [1.933, 8.922, 10.4], [0.605, 1.272, 14.54], [10.366, 9.001, 3.2], [7.374, 3.484, 2.536], [6.361, 13.698, 3.113], [9.131, 6.883, 8.353], [0.074, 5.865, 0.263]], "Te": [[9.646, 13.025, 14.904], [1.727, 7.364, 13.494], [3.569, 1.738, 12.684], [6.586, 8.208, 2.575], [14.231, 13.003, 14.591], [7.031, 14.055, 7.274], [0.003, 3.85, 13.281], [0.793, 6.746, 4.004], [0.852, 9.716, 1.571], [9.383, 5.589, 0.522], [3.61, 13.903, 9.804], [5.326, 2.209, 8.611], [7.263, 9.694, 12.811], [1.364, 1.08, 7.02], [14.486, 7.369, 7.919], [12.95, 3.565, 1.471], [1.38, 2.404, 2.0], [12.0, 10.137, 8.672], [3.48, 7.501, 6.904], [2.482, 13.392, 4.842], [3.302, 3.669, 4.857], [7.008, 2.472, 5.249], [7.26, 10.079, 8.844], [9.833, 9.036, 0.292], [8.302, 13.616, 10.712], [8.337, 11.576, 3.454], [1.861, 10.949, 8.347], [7.888, 2.1, 13.087], [12.769, 7.183, 14.343], [5.651, 6.454, 14.908], [13.569, 14.992, 3.119], [12.996, 5.204, 9.886], [9.952, 4.851, 4.552], [3.104, 10.686, 12.336], [14.94, 1.019, 11.157], [7.95, 4.494, 9.665], [13.957, 3.729, 5.592], [5.032, 10.585, 6.078], [12.389, 13.178, 11.776], [13.7, 10.831, 5.318], [2.074, 4.825, 9.944], [10.794, 1.037, 6.599], [5.202, 7.531, 10.778], [6.769, 6.216, 6.135], [4.443, 11.58, 1.696], [5.465, 13.543, 13.639], [10.584, 8.869, 6.324], [9.457, 1.359, 2.152]]}}, "structure_relaxed_by_dft": {"cubic_cell_side_angstrom": 15.241, "positions_angstrom": {"Sb": [[10.241, 0.071, 12.433], [5.356, 5.726, 3.853], [11.554, 6.547, 2.839], [0.163, 13.115, 6.717], [14.762, 9.42, 11.28], [14.718, 2.924, 8.311], [9.715, 10.187, 11.362], [12.037, 3.769, 12.044], [1.971, 13.298, 12.096], [4.808, 5.439, 9.084], [0.341, 12.907, 1.98], [1.488, 5.662, 7.1], [11.522, 11.015, 13.56], [8.19, 0.035, 4.946], [3.405, 4.348, 1.082], [0.982, 9.127, 5.894], [8.22, 11.968, 7.052], [5.327, 2.19, 0.843], [4.127, 1.489, 6.117], [2.632, 1.515, 10.006], [2.832, 13.763, 0.679], [11.009, 13.601, 3.25], [11.209, 5.092, 7.752], [10.492, 13.389, 8.198], [12.633, 7.01, 6.18], [12.196, 14.008, 5.885], [13.144, 0.423, 15.24], [2.871, 10.72, 3.917], [3.316, 7.751, 3.165], [0.061, 12.047, 10.269], [7.247, 9.144, 5.086], [10.89, 3.313, 0.198], [11.766, 2.761, 4.417], [3.68, 0.56, 2.605], [13.212, 0.586, 9.164], [9.682, 5.498, 12.189], [3.134, 4.64, 13.463], [14.128, 9.755, 14.088], [10.997, 7.674, 10.777], [12.637, 11.148, 2.808], [6.174, 0.426, 11.839], [6.244, 11.796, 11.572], [6.088, 4.882, 11.567], [4.235, 8.244, 0.346], [10.863, 1.876, 10.24], [7.573, 15.134, 0.615], [7.93, 11.233, 0.585], [2.346, 8.708, 11.292], [0.61, 1.247, 14.573], [10.391, 9.272, 3.339], [7.264, 3.575, 2.572], [6.385, 13.949, 3.087], [9.298, 7.175, 8.512], [14.983, 5.721, 0.296]], "Te": [[9.727, 13.302, 15.099], [1.913, 7.497, 13.901], [3.716, 1.752, 12.879], [6.734, 8.111, 2.488], [14.393, 13.249, 14.489], [6.874, 14.444, 7.335], [0.243, 3.884, 13.364], [0.713, 6.855, 3.802], [0.736, 10.125, 1.801], [9.683, 5.752, 0.795], [3.806, 14.09, 10.061], [5.243, 2.24, 8.575], [7.454, 9.726, 13.15], [1.438, 0.764, 7.272], [14.639, 7.84, 7.989], [13.361, 3.818, 1.707], [1.312, 2.158, 1.993], [11.98, 11.213, 9.209], [3.334, 7.83, 6.868], [1.978, 13.485, 4.608], [3.159, 3.98, 5.138], [6.974, 2.565, 5.231], [7.206, 10.258, 9.065], [9.969, 9.275, 0.497], [8.51, 13.696, 10.846], [8.281, 11.809, 3.482], [1.883, 11.224, 7.993], [8.248, 1.972, 13.314], [12.877, 7.213, 14.332], [5.686, 5.898, 15.071], [13.363, 0.124, 2.812], [13.306, 5.182, 9.916], [9.981, 5.083, 4.769], [3.444, 10.871, 12.788], [15.188, 0.671, 11.315], [8.364, 4.351, 9.947], [14.123, 3.841, 5.685], [5.066, 10.682, 5.98], [12.631, 12.856, 11.546], [13.539, 11.046, 5.487], [2.149, 5.104, 9.9], [10.871, 1.273, 6.633], [5.623, 7.571, 10.906], [6.704, 6.515, 6.202], [4.381, 11.616, 1.616], [5.744, 13.725, 13.902], [10.781, 9.11, 6.858], [9.555, 1.639, 2.194]]}}, "structure_as_vasp_had_left_it": {"cubic_cell_side_angstrom": 15.221, "positions_angstrom": {"Sb": [[10.169, 0.072, 12.359], [5.457, 5.771, 3.797], [11.5, 6.412, 2.686], [0.376, 13.221, 6.8], [14.668, 9.538, 11.316], [14.656, 2.95, 8.41], [9.624, 10.186, 11.304], [11.975, 3.714, 12.043], [1.899, 13.471, 12.142], [4.695, 5.397, 9.135], [0.366, 12.741, 1.994], [1.529, 5.608, 6.667], [11.438, 10.977, 13.53], [8.212, 0.018, 4.97], [3.48, 4.533, 1.066], [1.1, 9.274, 6.212], [8.27, 11.963, 6.985], [5.364, 2.296, 0.797], [4.122, 1.353, 6.201], [2.61, 1.754, 10.131], [2.857, 13.731, 0.72], [11.068, 13.468, 3.176], [11.219, 5.133, 7.696], [10.592, 13.334, 8.114], [12.664, 7.121, 6.193], [12.374, 13.735, 5.811], [13.284, 0.311, 15.146], [2.959, 10.671, 4.035], [3.315, 7.72, 3.317], [15.194, 12.176, 10.331], [7.315, 9.103, 5.135], [10.834, 3.126, 0.088], [11.79, 2.666, 4.438], [3.741, 0.635, 2.583], [13.125, 0.589, 9.131], [9.644, 5.481, 12.162], [3.169, 4.865, 13.398], [14.016, 9.709, 14.163], [10.974, 7.683, 10.789], [12.585, 11.001, 2.609], [6.067, 0.401, 11.719], [6.136, 11.814, 11.524], [6.109, 5.008, 11.612], [3.55, 8.557, 0.409], [10.765, 1.896, 10.175], [7.585, 15.153, 0.555], [7.879, 11.251, 0.483], [2.282, 8.905, 11.241], [0.77, 1.288, 14.659], [10.337, 9.166, 3.15], [7.343, 3.556, 2.601], [6.426, 13.943, 3.051], [9.296, 7.195, 8.496], [14.868, 5.671, 0.348]], "Te": [[9.757, 13.281, 15.035], [1.66, 7.411, 13.699], [3.787, 1.872, 12.836], [6.654, 8.18, 2.53], [14.512, 13.064, 14.454], [6.868, 14.407, 7.336], [0.228, 3.84, 13.429], [0.709, 6.789, 4.063], [0.912, 9.892, 1.707], [9.579, 5.572, 0.713], [3.831, 14.143, 10.094], [5.232, 2.256, 8.618], [7.352, 9.695, 13.08], [1.404, 0.697, 7.362], [14.646, 7.767, 8.085], [13.292, 3.698, 1.696], [1.329, 2.205, 2.088], [11.958, 11.093, 9.172], [3.428, 7.788, 6.863], [2.074, 13.481, 4.593], [3.242, 3.83, 5.027], [6.948, 2.518, 5.263], [7.223, 10.25, 8.999], [9.805, 9.168, 0.346], [8.45, 13.646, 10.76], [8.311, 11.758, 3.407], [2.071, 11.277, 8.178], [8.25, 2.009, 13.289], [12.756, 7.12, 14.318], [5.453, 6.323, 15.0], [13.499, 15.185, 2.729], [13.291, 5.161, 9.935], [10.023, 4.99, 4.747], [3.356, 10.943, 12.877], [15.142, 0.739, 11.376], [8.312, 4.404, 9.889], [14.109, 3.797, 5.754], [5.14, 10.67, 6.05], [12.541, 12.879, 11.52], [13.596, 11.017, 5.246], [2.105, 4.965, 10.063], [10.911, 1.144, 6.629], [5.514, 7.644, 10.817], [6.731, 6.473, 6.23], [4.473, 11.598, 1.732], [5.714, 13.716, 13.844], [10.803, 9.191, 6.897], [9.554, 1.55, 2.202]]}}, "notes_on_the_results": {"why_null": "Values of youngs_modulus_gpa, bulk_modulus_gpa and shear_modulus_gpa that aren't known to be sound are left out."}, "run_times": ["melt and quench on a learned NEP in LAMMPS, and an anneal on PET-MAD-S 1.6, 6 runs (98 to 102 atoms): 851 to 1,510 s each on 4 vCPUs (AMD EPYC, Intel Xeon).", "r²SCAN+rVV10 relaxation in our DFT code, 5 runs (98 to 102 atoms): 91 to 277 s each on 8 vCPUs (Intel Xeon).", "r²SCAN optical spectrum and HSE06 levels in our DFT code, 5 runs (98 to 102 atoms): 165 to 487 s each on 16 vCPUs (Intel Xeon)."]}